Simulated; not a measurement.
{"formula": "K3NaMn2Cl9", "space_group": "P-3m1", "property": "magnetocrystalline anisotropy and orbital moments", "method": {"name": "r²SCAN with spin–orbit coupling, by second variation with a local stand-in for r²SCAN's exchange–correlation kernel in the spins' response", "program": "dft", "known_error": "On 20 ferromagnetic metals in our tests, given their measured structures and orders, it had the measured easy direction for 15 and the anisotropy constant within a factor of two for 10, but another order can reverse its sign."}, "notes": ["These values belong to the calculated collinear order, which may well not be the real one, and another order would have others.", "The finest k-mesh has 1,080 points, with 203 empty bands and a smearing of 0.1 eV.", "The remaining notes are on the crystal's structure and ground state.", "r²SCAN+U+rVV10 can choose the wrong magnetic order, or give one to a crystal that really has none."], "caution": "The crystal's structure or ground state is in some doubt; see the notes after the results.", "structure": {"cell": {"a": 7.042, "c": 8.731}, "sites": [["K", "1a", 0, 0, 0], ["K", "2d", "1/3", "2/3", 0.3476], ["Na", "1b", 0, 0, 0.5], ["Mn", "2d", "1/3", "2/3", 0.8341], ["Cl", "3e", 0.5, 0, 0], ["Cl", "6i", 0.1713, 0.8287, 0.6815]], "relaxed_in": "r²SCAN+U+rVV10 (U = 1.7 eV on Mn)", "starting_structure": "a calculated one from the Alexandria database"}, "values": {"anisotropy_constant_MJ_per_m3": null}, "ground_state": {"method": "r²SCAN+U+rVV10", "program": "dft", "energy_above_hull_meV_per_atom": 32, "magnetic_order": "ferromagnetic", "kind_of_order_is_decided_in_this_method": false}, "notes_on_the_results": {"notes": ["None of the figures below is given as a value, since it is an oxide or a halide that comes out as a metal, which is often false and then spoils the anisotropy.", "Spin–orbit coupling is added to the collinear state by second variation. In r²SCAN the spin moments within atomic spheres are Mn 4.05 μB. This calculation leaves out the U, so its moments and gap differ from the ground state's. The net spin moment gives μ₀M = 0.28 T.", "The easy axis comes out as c. Spins at right angles to it, along a, cost 0.0022 meV per magnetic atom more, so K = 0.0019 MJ/m³, to within about 0.0002 from the k-points and their smearing.", "Orbital moments within atomic spheres, in second variation, with the spins along c and then along a, and positive where parallel to the atom's spin: Mn −0.002 and −0.002 μB.", "The remaining notes are on the crystal's structure and ground state.", "The magnetic order is undecided, since the lowest states are too close to rank with confidence.", "The Mn ions lie on a symmetry axis and, by a rough count from the net moment, may have their d level partly filled, and no run started from a Jahn–Teller distortion that alternates from ion to ion. So r²SCAN+U+rVV10 could have missed a gap that needs such a distortion, or an order of the orbitals or charges.", "The ground state's Fermi level lies about 0.2 eV below a gap of about 3.1 eV, with 1 hole between them for every 15 atoms.", "The crystal comes out as a metal with its U, which suits insulators: a U favours moments, and an order of charges or orbitals that would open a gap can be missed."]}, "run_times": {"this_property": ["r²SCAN single point with force-theorem magnetic anisotropy, 2 runs (15 atoms, 135 k-points, spin-polarised): 21 s and 97 s (1,080-point k-mesh for the non-self-consistent bands) on 16 vCPUs (AMD EPYC).", "pymatgen, Ewald sums of magnetic dipoles: 1 s on 4 vCPUs (AMD EPYC).", "Together these used 32 vCPU-minutes."]}}